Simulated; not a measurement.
{"formula": "CaSnO3", "space_group": "Pnma", "property": "point defect", "of": {"defect": "Sn on Ca's site"}, "method": {"name": "HSE06 supercell at one k-point, with the atoms held where r²SCAN left them after a search in PBEsol, and corrected for its size", "program": "VASP 6.6.1, with our DFT code for the band gap and the permittivities, and pydefect 0.10.1 for the correction", "known_error": "This sort of defect wasn't checked systematically, but donors' levels deeper than 0.1 eV were 0.3 eV from measured ones on average, and anion vacancies' 0.5 eV."}, "notes": ["Charges from +2 to 0 were calculated, in a supercell of 80 atoms whose images lie 11.0 Å apart. There, at one mean-value k-point, away from Γ, VASP relaxed nine defect structures with PBEsol, and then, with r²SCAN, the best at each charge that the defect held. A relaxation stops, often at its first step in the second functional, once it is predicted to gain under 4 meV more in the first or 8 meV in the second, and that gain is counted. One that runs out of steps may have up to 50 meV left. The size correction (after Kumagai and Oba) uses a static permittivity of 14 to 21 by axis.", "VASP then ran HSE06 on three of the defect's structures and on the perfect cell, with the atoms held. Those are the states that were stable in r²SCAN or might become so, and the hybrid hasn't tested any other charge. The valence-band top is the perfect cell's highest level, moved by r²SCAN's step from its k-point to the true top, and the gap of 4.2 eV is HSE06's by our DFT code. These values leave out spin–orbit coupling, which hardly changes the ground state's gap.", "The remaining notes are on the crystal's structure and ground state.", "The gap in r²SCAN is typically 20 to 30% too narrow, by our tests."], "caution": "Some of these results are doubtful; see the notes after them.", "values": {"host_band_gap_eV": 4.19, "stable_charges": [2, 0], "further_charges_may_be_stable": true, "transition_levels": [{"charges": "+2/0", "above_valence_band_eV": 3.17, "below_conduction_band_eV": 1.02}]}, "structure": {"cell": {"a": 5.684, "b": 7.894, "c": 5.513}, "sites": [["Ca", "4c", 0.0533, 0.25, 0.4859], ["Sn", "4a", 0, 0, 0], ["O", "4c", 0.4614, 0.25, 0.6036], ["O", "8d", 0.2013, 0.5543, 0.6979]], "relaxed_in": "r²SCAN", "starting_structure": "a measured one from the Crystallography Open Database"}, "ground_state": {"method": "r²SCAN", "program": "our DFT code", "energy_above_hull_meV_per_atom": 0, "magnetic_order": "none"}, "notes_on_the_results": {"notes": ["As the Fermi level rises through the gap, the defect's charge goes from +2 to 0. (+2/0) lies 3.17 eV above the valence-band top and 1.02 eV below the conduction-band bottom. It takes more than one electron at once (negative U), and there the charge +1 lies 0.30 eV higher. No negative state was found to be stable in the gap.", "Counting from the valence-band top, the study from r²SCAN's energies, in the same gap, has (+2/+1) at 2.84 eV; (+1/0) unsettled at 3.56 eV. That study's energy at a charge of +1 isn't plain r²SCAN's, whose self-interaction tends to spread a carrier. The trapped electron's energy is taken from its orbital, as calculated in the same structure without that carrier. Not all of that study's levels are settled.", "At a charge of +2, it has 8 O at 2.11 to 2.85 Å, where Ca had 8 O at 2.32 to 2.80 Å. At a charge of 0, it has 6 O at 2.29 to 2.89 Å, where Ca had 8 O at 2.32 to 2.80 Å (of which 2 O are now 2.89 Å away).", "With self-interaction taken out, the study in r²SCAN traps an electron 1.34 eV from the conduction-band bottom, at a charge of +1. Methods can differ by half an eV or more on such a carrier, even on one structure.", "No run was made at a negative charge, since the search stops where PBEsol shows no level of the defect's own for more electrons, so such a state isn't ruled out.", "Places off the site weren't searched at a charge of +2, and so small an ion may lie lower at one. Only the nearest neighbours are listed, so longer bonds may be left out.", "HSE06 often makes so wide a gap too narrow, by a few tenths of an eV or, in the widest, by over 2 eV, so levels may lie further from one edge or both than is given, and one just inside the true gap may be missed."]}, "run_times": {"this_property": ["Our DFT code, r²SCAN single point (20 atoms, 36 k-points): 11 s on 4 vCPUs (AMD EPYC).", "Our DFT code, HSE06 single point with band energies (20 atoms, 24 k-points, bands at 3 k-points): 56 s on 16 vCPUs (AMD EPYC).", "Our DFT code, r²SCAN single point with band energies (20 atoms, 90 k-points, bands at 4 k-points): 15 s on 4 vCPUs (AMD EPYC).", "Our DFT code, r²SCAN DFPT Γ-point phonons, permittivity and Born charges with their ground state (20 atoms, 36 k-points, further k-points of its own for the field's response): 36 s on 16 vCPUs (AMD EPYC).", "pydefect, finite-size charge corrections, 14 runs: 2 to 3 s each on 4 vCPUs (AMD EPYC), summing to 30 s.", "Its runs, timed or not, include those on the perfect crystal, and the semilocal search for the defect's structures."]}}